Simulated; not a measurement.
{"material": "HfVSi", "space_group": "P4/nmm (129)", "method": "Plane-wave PAW DFT in our DFT code, on a perfect, fully ordered crystal, which may really be disordered, or stable only at another pressure or temperature. The main method, r²SCAN, relaxed it at 0 K within its space group, and searched its primitive cell for a lower electronic or magnetic state. Its Fermi surface is in r²SCAN, PBEsol, LAK (the meta-GGA of Lebeda, Aschebrock and Kümmel), HSE06 and r²SCAN with spin–orbit coupling, all from that structure and any moments, with no further search. Spin–orbit coupling is left out unless it's named. The interpolated bands were cut into sheets at a row of energies, for a thermal mean at 295 K, and Chambers's formula was summed over the electrons' semiclassical orbits on them, without magnetic breakdown. Except in any section on phonons, the scattering isn't calculated. Every state is assumed to have either the same mean free path λ or the same relaxation time, whose size then cancels from the weak-field Hall coefficient. In LAK and HSE06 the sheets are the program's coarser ones, since the run with the usual ones failed. The Hall tensors for assumed scattering in LAK and HSE06, at 295 K, and any bands' parts of them, come instead from further runs, in which our own code summed the weak-field limit of Chambers's formula over the sheets' triangles, with no orbits. Those sheets were cut at the usual accuracy, though in LAK and HSE06 without the program's optional refinement.", "definitions": "The Hall tensor R is that of E = (R B) × J, and is negative for electrons. Its mean is a third of its trace. The Hall density is 1/|eR|, from that mean, and counts the carriers only for a single round pocket. ρλ is the resistivity times an equal path, and its mean is that of the mean conductivity. The Hall mobility is the size of the mean R over the mean resistivity, so in an anisotropic metal it mixes directions. It's left out where the anisotropy is extreme, or puts it above the mobility for every choice of axes. The ballistic conductance is per area of the named plane. x lies along a, y in the plane of a and b, and z at right angles to both.", "tests": "Our tests, as shares of a Hall tensor's largest component (or of 0.5e-10 m³/C, if that is more), for assumed scattering: in the main method, finer meshes and sheets moved about 4,000 metals' tensors at 0 K by a median 0.3%, about one in 100 by over 10%, and the worst by 56%. Our own sum over the triangles stands in for the orbits where the usual sheets failed, where ρλ differs over tenfold between directions, or where the tensors at 0 and 295 K lie very far apart. In PBEsol, VASP with BoltzTraP2 repeated 131 cells of up to 8 atoms within a median 2.5% for equal paths and 5% for equal times, though a tenth were over about 20% off, and the worst 73%. The finer settings moved the mean transverse magnetoresistance at 100 T nm by a median 0.3% of itself and up to 20%, where it's over 0.001%. HSE06's k-mesh is twice as coarse as the others', and neither it nor the phonons' meshes were tested.", "lab_check": "Our Hall coefficients missed their lab check, which was fixed beforehand for equal paths. In 15 nonmagnetic compounds at room temperature, two of them silicides and none an aluminide, the main method's differed from the measured ones by a median 59%, with one sign wrong, and 5 of 14 elements' signs were wrong too. For equal times the compounds' differed by 57%, with no sign wrong. With the phonons' own scattering they differed by 39%, with no sign wrong, in the 14 that gave a value. Most of the measurements are of films or were read off figures, and three doubtful ones were left out. Other studies of three of our worst misses, which we looked for only afterwards, differ from those used by up to tenfold and lie nearer to ours, so these figures may overstate our errors up to twofold.", "series": ["Crystals in P4/nmm with 2 Hf, 2 Si and 2 X in the primitive cell: Hall coefficients"], "doubts": ["Some of these results are doubtful; see the notes after them."], "with_the_phonons'_scattering": {"method": "The linearised Boltzmann equation was solved at 295 K, at each functional's own 0 K lattice and without spin–orbit coupling, with harmonic phonons and their couplings from density-functional perturbation theory. It leaves out thermal expansion, anharmonicity, defects and all other scattering. The mean free path is ρλ over the resistivity, averaged over three axes.", "by_method": {"r²SCAN": {"Hall_coefficient_1e-10_m3_C": {"field along a": 2.91, "field along c": 1.04, "mean": 2.28}, "resistivity_uohm_cm": {"along a": 12.2, "along c": 27.9, "mean": 15.1}, "mean_free_path_nm": 11.0, "Hall_mobility_cm2_V_s": 15.0, "cell_lengths_A": [3.645, 3.645, 7.148]}}, "the_resistivity's_lab_check": "This method missed its lab check. At room temperature the main method differed from the measured phonon-limited resistivities of 10 compounds by a factor of 1.6 on average (7 too low). Studies of one compound can differ by 70%. It differed from 16 less certain values, most of which include defects' resistance, by a factor of 1.9 on average (15 too low)."}, "Hall_coefficient_at_295_K_for_assumed_scattering_1e-10_m3_C": {"r²SCAN": {"equal_mean_free_paths": {"field along a": 1.85, "field along c": 0.789, "mean": 1.5}, "equal_relaxation_times": {"field along a": 3.34, "field along c": 0.239, "mean": 2.31}}, "PBEsol": {"equal_mean_free_paths": {"field along a": 2.07, "field along c": 0.618, "mean": 1.59}, "equal_relaxation_times": {"field along a": 3.71, "field along c": 0.419, "mean": 2.61}}, "LAK": {"equal_mean_free_paths": {"field along a": 1.63, "field along c": 0.85, "mean": 1.37}, "equal_relaxation_times": {"field along a": 2.84, "field along c": 0.155, "mean": 1.94}}, "HSE06": {"equal_mean_free_paths": {"field along a": 2.02, "field along c": 1.22, "mean": 1.76}, "equal_relaxation_times": {"field along a": 2.65, "field along c": 0.566, "mean": 1.95}}, "r²SCAN with spin–orbit coupling": {"equal_mean_free_paths": {"field along a": 1.75, "field along c": 0.6, "mean": 1.37}, "equal_relaxation_times": {"field along a": 2.59, "field along c": -0.111, "mean": 1.69}}}, "its_mean_for_equal_paths": {"sign": "All 5 methods with a value have it positive, though they share that assumption.", "range_across_methods_1e-10_m3_C": 0.39, "as_percent_of_their_mean_size": 26.0}, "from_that_mean": {"r²SCAN": {"sign": "as of holes", "Hall_density_1e22_per_cm3": 4.17, "Hall_density_per_atom": 0.661, "Hall_mobility_for_each_nm_of_path_cm2_V_s": 0.906}, "PBEsol": {"sign": "as of holes", "Hall_density_1e22_per_cm3": 3.93, "Hall_density_per_atom": 0.622, "Hall_mobility_for_each_nm_of_path_cm2_V_s": 0.97}, "LAK": {"sign": "as of holes", "Hall_density_1e22_per_cm3": 4.55, "Hall_density_per_atom": 0.72, "Hall_mobility_for_each_nm_of_path_cm2_V_s": 0.837}, "HSE06": {"sign": "as of holes", "Hall_density_1e22_per_cm3": 3.55, "Hall_density_per_atom": 0.562, "Hall_mobility_for_each_nm_of_path_cm2_V_s": 1.06}, "r²SCAN with spin–orbit coupling": {"sign": "as of holes", "Hall_density_1e22_per_cm3": 4.55, "Hall_density_per_atom": 0.721, "Hall_mobility_for_each_nm_of_path_cm2_V_s": 0.818}}, "by_band_in_r²SCAN_for_equal_paths": {"about": "The bands near the Fermi level, upwards in energy, but for those with next to no part. Two that a screw axis sticks together on a face of the zone count as one.", "bands": [{"percent_of_the_conductivity": 3.7, "part_of_the_mean_Hall_coefficient_1e-10_m3_C": 1.4}, {"percent_of_the_conductivity": 96.3, "part_of_the_mean_Hall_coefficient_1e-10_m3_C": 0.094}]}, "magnetoresistance": {"about": "The rise of the resistivity in a field, in % and to no finer than 0.001, for equal paths. It depends only on the field times the path. A mean is over fields and currents along x, y and z. These values have no lab check.", "transverse_mean": {"r²SCAN": {"100 T nm": 1.1, "1000 T nm": 27.0}, "PBEsol": {"100 T nm": 1.3, "1000 T nm": 30.0}, "LAK": {"100 T nm": 1.0, "1000 T nm": 26.0}, "HSE06": {"100 T nm": 1.1, "1000 T nm": 26.0}, "r²SCAN with spin–orbit coupling": {"100 T nm": 1.2, "1000 T nm": 29.0}}, "longitudinal_mean": {"r²SCAN": {"100 T nm": 0.27, "1000 T nm": 6.2}, "PBEsol": {"100 T nm": 0.35, "1000 T nm": 6.9}, "LAK": {"100 T nm": 0.23, "1000 T nm": 5.9}, "HSE06": {"100 T nm": 0.22, "1000 T nm": 5.3}, "r²SCAN with spin–orbit coupling": {"100 T nm": 0.2, "1000 T nm": 4.9}}, "in_r²SCAN_at_100_T_nm": {"field along x": {"current along x": 0.22, "current along y": 0.81, "current along z": 1.4}, "field along y": {"current along x": 0.81, "current along y": 0.22, "current along z": 1.4}, "field along z": {"current along x": 0.96, "current along y": 0.96, "current along z": 0.37}}}, "Fermi_surface": {"r²SCAN": {"rho_lambda_1e-16_ohm_m2": {"along a": 13.4, "along c": 31.0, "mean": 16.5}, "mean_speed_1e5_m_s": 5.0, "ballistic_conductance_1e15_S_m2": {"(001)": 0.289, "(100)": 0.545, "(110)": 0.477, "(101)": 0.499, "(111)": 0.467}}, "PBEsol": {"rho_lambda_1e-16_ohm_m2": {"along a": 13.3, "along c": 30.1, "mean": 16.4}, "mean_speed_1e5_m_s": 4.59, "ballistic_conductance_1e15_S_m2": {"(001)": 0.289, "(100)": 0.547, "(110)": 0.479, "(101)": 0.503, "(111)": 0.469}}, "LAK": {"rho_lambda_1e-16_ohm_m2": {"along a": 13.3, "along c": 30.5, "mean": 16.4}, "mean_speed_1e5_m_s": 5.19, "ballistic_conductance_1e15_S_m2": {"(001)": 0.297, "(100)": 0.547, "(110)": 0.48, "(101)": 0.502, "(111)": 0.471}}, "HSE06": {"rho_lambda_1e-16_ohm_m2": {"along a": 13.5, "along c": 30.7, "mean": 16.6}, "mean_speed_1e5_m_s": 6.23, "ballistic_conductance_1e15_S_m2": {"(001)": 0.299, "(100)": 0.543, "(110)": 0.473, "(101)": 0.498, "(111)": 0.466}}, "r²SCAN with spin–orbit coupling": {"rho_lambda_1e-16_ohm_m2": {"along a": 13.7, "along c": 30.4, "mean": 16.7}, "mean_speed_1e5_m_s": 4.88, "ballistic_conductance_1e15_S_m2": {"(001)": 0.29, "(100)": 0.535, "(110)": 0.466, "(101)": 0.491, "(111)": 0.458}}}, "at_0_K": {"Hall_coefficient_1e-10_m3_C": {"r²SCAN": {"equal_mean_free_paths": {"field along a": 1.76, "field along c": 0.728, "mean": 1.42}, "equal_relaxation_times": {"field along a": 3.31, "field along c": 0.223, "mean": 2.28}}}, "largest_change_of_a_component_with_finer_meshes_and_sheets_in_r²SCAN": {"equal_mean_free_paths": {"1e-10_m3_C": 0.003, "percent_of_the_largest_component": 0.2}, "equal_relaxation_times": {"1e-10_m3_C": 0.002, "percent_of_the_largest_component": 0.1}}}, "copper_calculated_likewise": {"Hall_coefficient_at_295_K_1e-10_m3_C": {"with_the_phonons'_scattering": {"r²SCAN": -0.399, "PBEsol": -0.389, "RPBE": -0.477}, "equal_mean_free_paths": {"r²SCAN": -0.357, "PBEsol": -0.358, "LAK": -0.35, "HSE06": -0.375}, "equal_relaxation_times": {"r²SCAN": -0.452, "PBEsol": -0.453, "LAK": -0.444, "HSE06": -0.472}}, "transverse_magnetoresistance_at_100_T_nm_percent": {"r²SCAN": 0.027, "PBEsol": 0.027, "LAK": 0.027, "HSE06": 0.028}}, "structure_in_r²SCAN": {"conventional_cell": {"lengths_A": [3.6452, 3.6452, 7.1477], "angles_deg": [90.0, 90.0, 90.0]}, "primitive_vectors_A": [[3.6452, 0.0, 0.0], [0.0, 3.6452, 0.0], [0.0, 0.0, 7.1477]], "fractional_sites": [["Hf", 0.5, 0.0, 0.3606], ["Hf", 0.0, 0.5, 0.6394], ["V", 0.0, 0.0, 0.0], ["V", 0.5, 0.5, 0.0], ["Si", 0.5, 0.0, 0.7531], ["Si", 0.0, 0.5, 0.2469]]}, "notes_on_the_results": {"doubts": ["In HSE06 the program warned of a possible lower state, with a gap or unpaired spins, though true metals can get that warning too. None was searched for.", "In r²SCAN its ρλ differs 2.3-fold between directions, so a polycrystal's Hall coefficient can lie far from this mean."]}, "run_times": ["r²SCAN relaxation of the crystal, with a search for lower electronic states, in our DFT code (6 atoms): 47 s on 32 vCPUs (AMD EPYC).", "r²SCAN Fermi sheets at 295 K, with their orbits in a magnetic field, in our DFT code (6 atoms): 178 s on 16 vCPUs (AMD EPYC).", "r²SCAN Fermi sheets at 0 K, with their orbits in a magnetic field, in our DFT code, 2 runs (6 atoms): 14 to 32 s each on 16 vCPUs (AMD EPYC, Intel Xeon).", "PBEsol Fermi sheets at 295 K, with their orbits in a magnetic field, in our DFT code (6 atoms): 136 s on 16 vCPUs (AMD EPYC).", "LAK Fermi sheets at 295 K, with their orbits in a magnetic field, in our DFT code, in which at least one calculation stopped for want of memory: 50 s on 16 vCPUs (Intel Xeon).", "LAK Fermi sheets at 295 K, with their orbits in a magnetic field, in our DFT code (6 atoms): 23 s on 16 vCPUs (AMD EPYC).", "HSE06 Fermi sheets at 295 K, with their orbits in a magnetic field, in our DFT code, in which at least one calculation stopped for want of memory: 179 s on 16 vCPUs (Intel Xeon).", "HSE06 Fermi sheets at 295 K, with their orbits in a magnetic field, in our DFT code (6 atoms): 51 s on 16 vCPUs (Intel Xeon).", "r²SCAN with spin–orbit coupling Fermi sheets at 295 K, with their orbits in a magnetic field, in our DFT code (6 atoms): 259 s on 16 vCPUs (Intel Xeon).", "r²SCAN phonons and their Hall coefficient, in our DFT code (6 atoms): 560 s on 32 vCPUs (AMD EPYC).", "LAK Fermi sheets at 295 K, for the sum over their triangles, in our DFT code (6 atoms): 40 s on 16 vCPUs (Intel Xeon).", "HSE06 Fermi sheets at 295 K, for the sum over their triangles, in our DFT code (6 atoms): 44 s on 16 vCPUs (AMD EPYC)."]}